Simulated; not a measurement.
{"formula": "GaAl2N3", "space_group": "Cm", "property": "elastic stiffness", "method": {"name": "r²SCAN, from the stresses under strains of about 1% with the atoms relaxed, at 0 K", "program": "dft", "known_error": "In our tests of r²SCAN on semiconductors and insulators without moments, the bulk modulus was typically 6% from the measured one (167 crystals), and the shear modulus 4%, mostly too high (57)."}, "notes": ["The constants are the independent ones, in Voigt's notation, with x along a and y in the plane of a and b.", "The first three moduli are a polycrystal's, as Hill's means of Reuss's and Voigt's bounds, and they give the sound speeds and the Debye temperature. The hydrostatic bulk modulus is a single crystal's, in the limit of zero pressure. The minimum conductivity is Cahill's estimate of what vibrations alone would carry in the same solid fully disordered, at high temperature, and isn't the crystal's.", "An elastically stable crystal can still have unstable vibrations.", "The remaining notes are on the crystal's structure and ground state.", "The gap in r²SCAN is typically 20 to 30% too narrow, by our tests."], "values": {"bulk_modulus_GPa": 207, "shear_modulus_GPa": 126, "young_modulus_GPa": 313, "poisson_ratio": 0.25, "elastically_stable": true, "elastic_constants_GPa": {"C11": 372, "C12": 110, "C13": 125, "C22": 393, "C23": 127, "C33": 370, "C44": 123, "C55": 136, "C66": 117, "C15": -19.3, "C25": 15.8, "C35": 14.6, "C46": 7.4}, "density_g_per_cm3": 4.27, "hydrostatic_bulk_modulus_GPa": 206, "bulk_modulus_bounds_GPa": [206, 207], "shear_modulus_bounds_GPa": [125, 127], "universal_anisotropy_index": 0.07, "bulk_over_shear_modulus": 1.64, "young_moduli_along_x_y_z_GPa": [312, 334, 304], "linear_compressibilities_along_x_y_z_per_TPa": [1.68, 1.56, 1.6], "longitudinal_sound_speed_km_per_s": 9.36, "transverse_sound_speed_km_per_s": 5.42, "mean_sound_speed_km_per_s": 6.02, "debye_temperature_K": 812, "minimum_lattice_thermal_conductivity_W_per_m_K": 2.3}, "structure": {"cell": {"a": 11.475, "b": 3.131, "c": 7.413, "beta": 104.81}, "sites": [["Ga", "2a", 0, 0, 0], ["Ga", "2a", 0.3325, 0, 0.6641], ["Al", "2a", 0.0556, 0, 0.6086], ["Al", "2a", 0.3866, 0, 0.2773], ["Al", "2a", 0.6655, 0, 0.3324], ["Al", "2a", 0.7208, 0, 0.945], ["N", "2a", 0.1282, 0, 0.8691], ["N", "2a", 0.1784, 0, 0.4784], ["N", "2a", 0.4621, 0, 0.5367], ["N", "2a", 0.5144, 0, 0.1574], ["N", "2a", 0.7913, 0, 0.2067], ["N", "2a", 0.8451, 0, 0.8202]], "relaxed_in": "r²SCAN", "starting_structure": "a calculated one from the Materials Project"}, "ground_state": {"method": "r²SCAN", "program": "dft", "energy_above_hull_meV_per_atom": 6, "magnetic_order": "none"}, "run_times": {"this_property": ["r²SCAN relaxation in a fixed cell for the elastic constants, 8 runs (12 atoms, 144 k-points): from 12 s to 41 s (both of those: 5 steps) on 16 vCPUs, summing to 3.3 min."]}}